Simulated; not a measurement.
{"formula": "VPt3", "space_group": "I4/mmm", "property": "Raman spectrum", "method": {"name": "harmonic modes at Γ, from force constants by displacements in r²SCAN", "program": "The DFT code, with our own scripts for the modes and their symmetries", "known_error": "In our tests on 8 metals, half of 23 measured Raman lines were met within 2.1%, but three were 13 to 15% off."}, "notes": ["The lines' areas aren't calculated.", "The magnetic order has less symmetry than the atoms, and the modes are averaged over its domains, so any splitting that it causes is left out.", "Scattering by magnons is left out.", "The k-points can move a metal's low modes far: in our tests a denser mesh raised one by half in one metal, and made a large imaginary one real in another.", "The values leave out spin–orbit coupling.", "The remaining notes are on the crystal's structure and ground state.", "r²SCAN can give a metal moments that are too large, or that the real one lacks, and can choose the wrong order."], "caution": "Some of these results are doubtful; see the notes after them.", "structure": {"cell": {"a": 3.861, "c": 7.91}, "sites": [["V", "2a", 0, 0, 0], ["Pt", "2b", 0, 0, 0.5], ["Pt", "4d", 0, 0.5, 0.25]], "relaxed_in": "r²SCAN", "starting_structure": "a measured one from the Crystallography Open Database"}, "values": {"lines_allowed_by_symmetry": 2, "strongest_line_cm-1": null, "strongest_line_percent_of_area": null, "strongest_line_efficiency_1e-9_per_cm_per_sr": null, "total_efficiency_1e-9_per_cm_per_sr": null, "lines": [{"frequency_cm-1": 109, "symmetry": "B1g", "kinetic_energy_and_motion": "Pt 100%"}, {"frequency_cm-1": 177, "symmetry": "Eg", "kinetic_energy_and_motion": "Pt 100%"}], "optical_modes_by_where_symmetry_allows_them": {"Raman": "B1g + Eg", "infrared": "2A2u + 2Eu"}}, "ground_state": {"method": "r²SCAN", "program": "dft", "energy_above_hull_meV_per_atom": 0, "magnetic_order": "antiferromagnetic"}, "notes_on_the_results": {"notes": ["In r²SCAN the crystal has no gap, so any laser would be in resonance.", "A separate calculation of its harmonic spectrum, by frozen waves, found no imaginary mode at its own wavevectors."]}, "run_times": {"this_property": ["r²SCAN finite-difference Γ-point phonons with their ground state (8 atoms, 800 k-points, spin-polarised): 9.1 min on 16 vCPUs (AMD EPYC)."]}}